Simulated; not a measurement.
{"formula": "Rb2PbUSe4", "space_group": "P2/m", "property": "relaxed structure and formation energy", "method": {"name": "r²SCAN+rVV10", "program": "dft", "known_error": "On compounds of Pa to Cm in our tests, with or without rVV10, it missed over 50 measured formation enthalpies by 0.07 to 0.08 eV per atom and 147 volumes by 2.2% on average. Its competing phases and elements may have used any of our builds. Put on one zero, their energies agreed within 0.13 meV per atom in nine of ten, but about one magnetic run in fifty ended in another state."}, "notes": ["A learned potential took the relaxation's first steps, and DFT finished it. No distortion of lower symmetry was looked for, except any that an order of spins or orbitals brings, so the crystal may be unstable against one.", "The values with spin–orbit coupling rest on a further run, with no atom moved and the spins started along c. All the others leave it out. With Pa to Cm we haven't tested the coupling's effect on the formation energy against measurement, and it can differ much between functionals and between programs.", "The hull is built from a list of measured and predicted phases of these elements, in the same method. Most of those were relaxed by a learned potential and then loosely by DFT, which in a few left the potential's cell as it was.", "In our tests the cohesive energies of Th to Cm missed by up to 1 eV per atom.", "Without spin–orbit coupling, which lowers free atoms of Tl, Pb, Bi and Po, the cohesive energy is too high.", "A label such as Rb1 counts that element's sites, in the structure's order.", "The formation energy is relative to bcc Rb, fcc Pb, α-U and trigonal Se.", "Our list of phases has no other structure of this formula, so none was compared.", "A partly filled 5f shell has several states in r²SCAN, and a calculation can end in one that is up to 0.1 eV per atom above the lowest, with another gap and another ranking of the magnetic orders.", "The moments on uranium are the spins alone, without the orbital moment, which opposes the spin and is usually as large or larger. The real moments on uranium, and their order, may be quite different, or they may vanish.", "Uranium has no stable isotope, so this crystal is radioactive.", "Its gap is called direct or indirect in the zone of the magnetic cell, which is twice as large as the crystal's primitive cell and folds its bands. r²SCAN puts the filled 5f levels of uranium too high and the empty ones too low, so the real gap may be much wider than r²SCAN's.", "With spin–orbit coupling a gap in r²SCAN+rVV10 is usually too narrow, so it needn't be nearer the real one than the gap without.", "r²SCAN+rVV10 can choose the wrong magnetic order, or give one to a crystal that really has none."], "caution": "Some of these results are doubtful; see the notes after them.", "values": {"formation_energy_eV_per_atom": -1.369, "energy_above_hull_meV_per_atom": 0, "cohesive_energy_eV_per_atom": 4.07, "band_gap_eV": 0.69, "gap_is_direct": false, "least_direct_gap_eV": 0.92, "density_g_per_cm3": 6.01, "volume_Å3_per_atom": 32.19, "magnetic_order": "antiferromagnetic", "kind_of_order_is_decided_in_this_method": false, "net_moment_μB_per_formula_unit": 0.0, "formation_energy_with_spin_orbit_eV_per_atom": -1.339, "band_gap_with_spin_orbit_eV": 0.51, "dimensions_of_bonding": 3, "is_polar": false, "nearest_neighbours_Å": {"U–Se": 2.8, "Pb–Se": 3.06, "Rb–Se": 3.34}, "neighbours": {"Rb1": "6 Se (4 at 3.50 and 2 at 3.56 Å) [RbSe₆ octahedron, angles 77 to 103°]", "Rb2": "6 Se (2 at 3.34 and 4 at 3.37 Å) [RbSe₆ octahedron, angles 75 to 105°]", "Pb": "6 Se (2 at 3.06 and 4 at 3.07 Å) [PbSe₆ octahedron, angles 81 to 99°]", "U": "6 Se (2 at 2.80 and 4 at 2.91 Å) [USe₆ octahedron, angles 83 to 97°]", "Se1": "1 U at 2.80 Å, 2 Pb at 3.07 Å and 3 Rb (2 at 3.37 and 1 at 3.56 Å)", "Se2": "2 U at 2.91 Å, 1 Pb at 3.06 Å and 3 Rb (1 at 3.34 and 2 at 3.50 Å)"}, "lowest_mixture_of_other_formulas": [{"formula": "Rb3Pb2USe6", "space_group": "C2/m", "share_of_atoms": 0.562, "formation_energy_eV_per_atom": -1.256, "structure_is_from": "Alexandria"}, {"formula": "Rb3PbU3Se8", "space_group": "R-3m", "share_of_atoms": 0.234, "formation_energy_eV_per_atom": -1.474, "structure_is_from": "Alexandria"}, {"formula": "Rb2USe3", "space_group": "C2/m", "share_of_atoms": 0.188, "formation_energy_eV_per_atom": -1.571, "structure_is_by_analogy": true}, {"formula": "Pb", "share_of_atoms": 0.016}], "energy_above_that_mixture_meV_per_atom": -22}, "structure": {"cell": {"a": 7.579, "b": 4.347, "c": 8.188, "beta": 107.34}, "sites": [["Rb", "1a", 0, 0, 0], ["Rb", "1e", 0.5, 0.5, 0], ["Pb", "1f", 0, 0.5, 0.5], ["U", "1g", 0.5, 0, 0.5], ["Se", "2m", 0.2597, 0, 0.7024], ["Se", "2n", 0.2838, 0.5, 0.3012]], "relaxed_in": "r²SCAN+rVV10", "before_relaxation": {"source": "a calculated one from the Alexandria database", "space_group": "P2/m", "cell": {"a": 7.681, "b": 4.371, "c": 8.288, "beta": 107.26}, "sites": [["Rb", "1a", 0, 0, 0], ["Rb", "1e", 0.5, 0.5, 0], ["Pb", "1f", 0, 0.5, 0.5], ["U", "1g", 0.5, 0, 0.5], ["Se", "2m", 0.2607, 0, 0.7001], ["Se", "2n", 0.2875, 0.5, 0.3051]]}}, "notes_on_the_results": {"notes": ["Through its 6 Se, Pb shares edges with 2 Pb and 4 U. Through its 6 Se, U shares edges with 4 Pb and 2 U. That count leaves out Rb.", "The relaxed crystal is itself among the listed phases, one from Alexandria.", "The magnetic order is undecided, since the lowest states are too close to rank with confidence.", "Spin–orbit coupling changes the gap by at most a third, and on average narrows the direct gaps by under a third of the least one, so the bands are taken not to be inverted by it.", "A run with spin–orbit coupling can settle in several states, so it was started both afresh and from the saved density of a run without the coupling. The start from the density gives the values with the coupling, since it ended 14 meV per uranium atom below the fresh start, which had a gap of 0.67 eV. These starts can't rule out a still lower state. Each run that read the density was on the DFT code, and its time includes a repeat of the run that saved it."]}, "run_times": {"relaxation_and_ground_state": ["The learned potential PET-OMat, first guess at the structure, which DFT may not use (8 atoms): 8 s on 4 vCPUs (AMD EPYC).", "r²SCAN+rVV10 single point, 7 runs (8 atoms): from 15 s (72 k-points, light settings) to 40 s (90 k-points, spin-polarised, light settings) on 4 vCPUs (Intel Xeon), summing to 3.7 min.", "r²SCAN+rVV10 single point, 13 runs (spin-polarised): from 9 s (16 atoms, 45 k-points, light settings) to 34 s (32 atoms, 24 k-points, light settings) on 16 vCPUs, summing to 3.7 min.", "r²SCAN+rVV10 relaxation (8 atoms, 72 k-points, spin-polarised, 5 steps): 49 s on 16 vCPUs (AMD EPYC).", "r²SCAN+rVV10 single point with band energies, 3 runs (16 atoms, spin-polarised): from 10 s (24 k-points, bands at 11 k-points) to 33 s (80 k-points, bands at 92 k-points) on 16 vCPUs (AMD EPYC), summing to 67 s.", "r²SCAN+rVV10+SOC single point with band energies, 2 runs (16 atoms, 24 k-points): 28 s (bands at 11 k-points) and 81 s (with a search for the band edges over many further k-points) on 16 vCPUs.", "r²SCAN+rVV10+SOC single point with band energies, 2 runs (16 atoms, 24 k-points): 30 min (bands at 11 k-points) and 2.7 h (with a search for the band edges over many further k-points) on 4 vCPUs (Intel Xeon).", "Together these used 15 vCPU-hours."]}}